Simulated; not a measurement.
{"formula": "Nb4Fe4Si7", "space_group": "I4/mmm", "property": "magnetic ground state among collinear orders", "method": {"name": "r²SCAN", "program": "dft", "known_error": "On metals of V to Ni other than oxides and halides in our tests, it told rightly whether a magnet has a net moment or is an antiferromagnet in 82 of 96, made strong magnets' net moments 14% too large on average, and gave moments to 13 of 22 that have no magnetic order. Its competing phases and elements may have used one too. Put on one zero, their energies agreed within 0.13 meV per atom in nine of ten, but about one magnetic run in fifty ended in another state."}, "notes": ["The moments are spins alone, and a site's is that within a sphere whose radius is about 0.4 of its atom's shortest bond.", "A label such as Si2 counts that element's sites, in the structure's order.", "r²SCAN can give a metal moments that are too large, or that the real one lacks, and can choose the wrong order."], "caution": "Some of these results are doubtful; see the notes after them.", "values": {"magnetic_order": "antiferromagnetic", "kind_of_order_is_decided_in_this_method": true, "net_moment_μB_per_formula_unit": 0.0, "site_moments_μB": {"Fe": [1.62, -1.62], "Si2": [0.04, -0.04]}, "list_of_orders": [{"order": "the ground state's order (spins opposed in none of the Fe–Fe pairs at 2.44 Å, none at 3.63 Å and all at 3.79 Å)", "energy_meV_per_magnetic_atom": -22}, {"order": "spins opposed in none of the Fe–Fe pairs at 2.44 Å, all at 3.63 Å and all at 3.79 Å", "energy_meV_per_magnetic_atom": -19.0}, {"order": "spins opposed in none of the Fe–Fe pairs at 2.44 Å, all at 3.63 Å and half at 3.79 Å", "energy_meV_per_magnetic_atom": -14.0}, {"order": "spins opposed in none of the Fe–Fe pairs at 2.44 Å, half at 3.63 Å and half at 3.79 Å", "energy_meV_per_magnetic_atom": -11.9}, {"order": "parallel spins", "energy_meV_per_magnetic_atom": 0}, {"order": "spins opposed in all of the Fe–Fe pairs at 2.44 Å, all at 3.63 Å and all at 3.79 Å (1.0 μB on Fe)", "energy_meV_per_magnetic_atom": 192}]}, "structure": {"cell": {"a": 12.736, "c": 4.887}, "sites": [["Nb", "8h", 0.366, 0.366, 0], ["Nb", "8i", 0.19, 0, 0], ["Fe", "16k", 0.1491, 0.6491, 0.25], ["Si", "4e", 0, 0, 0.2501], ["Si", "8h", 0.2076, 0.2076, 0], ["Si", "8i", 0.4067, 0, 0], ["Si", "8j", 0.2062, 0.5, 0]], "relaxed_in": "r²SCAN", "starting_structure": "a calculated one from the Materials Project"}, "ground_state": {"method": "r²SCAN", "program": "dft", "energy_above_hull_meV_per_atom": 0}, "notes_on_the_results": {"notes": ["By their coarse meshes of k-points, the list's energies can be several meV off.", "Spins are parallel out to 3.63 Å, and opposed in all of the Fe–Fe pairs at 3.80 Å and in none at 4.38 Å.", "This is the lowest state found from 35 collinear starts. The list's distances and energies, per Fe, are from rougher runs with fewer k-points, on the structure relaxed from parallel spins. With the two compared states relaxed and with the full k-points, this state lies 23 meV per Fe below parallel spins. The list leaves out further states, from −11.5 up."]}}